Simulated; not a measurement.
{"formula": "SrTi4(PO4)6", "space_group": "R-3", "property": "Seebeck coefficient against doping and temperature", "of": {"carriers": "holes"}, "method": {"name": "Boltzmann equation at a constant relaxation time, on HSE06's bands with spin–orbit coupling, as our own script fitted them to its levels and r²SCAN's", "program": "The DFT code and BoltzTraP2 26.3.1", "known_error": "In our only tests with gaps over 1 eV in r²SCAN, on three oxides and TiCoSb, whose gaps reach 2.2 eV, it fell short of all 14 measured coefficients, typically by a third."}, "notes": ["BoltzTraP2 interpolated the bands from 21 k-points that symmetry leaves distinct, and misses further points near the edges by about 4 meV.", "Each mass is that of one parabolic band with as many holes and the same conductivity or Seebeck coefficient.", "The values without an axis are for grains of all orientations side by side.", "While one sign of carrier conducts, the coefficient depends on how the relaxation time changes with energy, and not on its length. The second set of values has scattering in proportion to the density of states, which in doped crystals missed measurements by more, nearly always falling short, and sometimes had the wrong sign.", "Doping only moves the Fermi level in the static crystal's bands, which is crude at 10²¹ per cm³. Phonon drag and polarons are left out, and whether the crystal can be so doped or so heated isn't calculated.", "The remaining notes are on the crystal's structure and ground state.", "In a wide-gap oxide of Ti, V, Nb, Ta, Mo or W, the gap in r²SCAN is typically 0 to 15% below the measured edge of absorption, by our tests."], "caution": "Some of these results are doubtful; see the notes after them.", "values": {"net_doping_per_cm3": [1e+18, 1e+19, 1e+20, 1e+21], "seebeck_coefficient_microvolt_per_K": {"300 K": [779, 581, 382, 178], "600 K": [810, 612, 413, 211], "900 K": [840, 641, 443, 243]}, "seebeck_coefficient_with_scattering_by_density_of_states_microvolt_per_K": {"300 K": [794, 595, 397, 196], "600 K": [828, 630, 431, 230], "900 K": [857, 659, 460, 262]}, "seebeck_coefficient_by_axis_microvolt_per_K": {"a": {"300 K": [777, 579, 380, 177], "600 K": [816, 618, 420, 219], "900 K": [852, 653, 455, 257]}, "c": {"300 K": [782, 583, 384, 180], "600 K": [803, 604, 405, 202], "900 K": [825, 627, 428, 227]}}, "conductivity_over_relaxation_time_1e18_per_ohm_m_s": {"300 K": [0.0018, 0.018, 0.18, 1.6], "600 K": [0.0011, 0.011, 0.11, 1.0], "900 K": [0.00081, 0.0081, 0.08, 0.76]}, "conductivity_over_relaxation_time_by_axis_1e18_per_ohm_m_s": {"a": {"300 K": [0.0014, 0.013, 0.13, 1.2], "600 K": [0.00086, 0.0086, 0.085, 0.79], "900 K": [0.00066, 0.0066, 0.065, 0.62]}, "c": {"300 K": [0.0026, 0.026, 0.26, 2.4], "600 K": [0.0016, 0.016, 0.16, 1.5], "900 K": [0.0011, 0.011, 0.11, 1.0]}}, "fermi_level_below_the_valence_band_top_eV": {"300 K": [-0.2, -0.14, -0.08, -0.01], "600 K": [-0.43, -0.31, -0.19, -0.06], "900 K": [-0.67, -0.49, -0.31, -0.13]}, "conductivity_mass_in_electron_masses": {"300 K": [16, 16, 16, 18], "600 K": [25, 25, 26, 28], "900 K": [35, 35, 35, 37]}, "seebeck_mass_in_electron_masses": {"300 K": [9.2, 9.1, 9.0, 7.9], "600 K": [5.8, 5.8, 5.7, 5.3], "900 K": [4.9, 4.9, 4.8, 4.6]}, "highest_power_factor_over_relaxation_time_1e10_W_per_m_K2_s": {"300 K": 5.2, "600 K": 4.5, "900 K": 4.5}, "doping_at_that_power_factor_per_cm3": {"300 K": 8e+20, "600 K": 1e+21, "900 K": 1e+21}, "seebeck_coefficient_at_that_power_factor_microvolt_per_K": {"300 K": 196, "600 K": 211, "900 K": 243}, "gap_of_these_bands_eV": 4.67}, "structure": {"cell": {"a": 8.323, "c": 22.684}, "sites": [["Sr", "3a", 0, 0, 0], ["Ti", "6c", 0, 0, 0.1492], ["Ti", "6c", 0, 0, 0.3548], ["P", "18f", 0.003, 0.2856, 0.7482], ["O", "18f", 0.0142, 0.1889, 0.0908], ["O", "18f", 0.0142, 0.8187, 0.1942], ["O", "18f", 0.0716, 0.2179, 0.4002], ["O", "18f", 0.0767, 0.2187, 0.6976]], "relaxed_in": "r²SCAN", "starting_structure": "a calculated one from the Materials Project"}, "ground_state": {"method": "r²SCAN", "program": "dft", "energy_above_hull_meV_per_atom": 0, "magnetic_order": "none"}, "notes_on_the_results": {"notes": ["The holes are so heavy that they may hop rather than move in bands, which the calculation assumes.", "The bands are r²SCAN's, corrected by a fit to HSE06's own levels at 23 k-points. Near the edges the fit misses a point that is left out of it by about 2 meV, on average.", "The bands have a gap of 4.67 eV, against a gap of 3.38 eV in r²SCAN with spin–orbit coupling.", "Within 0.3 eV of their top, the valence bands have maxima at the zone-boundary point k = (0, 0.5, 1) (one valley), at Γ (one valley, 0.01 eV lower), at the zone-boundary point k = (0.5, 0, 0.5) (one valley, 0.12 eV lower), at the zone-boundary point k = (0, 0, 1.5) (one valley, 0.17 eV lower) and further off at other points. Here k is in the reciprocal axes of the conventional cell. Valleys with a barrier of under 15 meV between them count as one.", "The highest power factor is sought among the dopings of 10¹⁷ to 10²¹ per cm³ that give the coefficient the carriers' own sign, and leave the Fermi level within 0.5 eV of the gap. At 600 and 900 K it is still rising at one of those limits."]}, "run_times": {"this_property": ["r²SCAN+SOC single point with band energies, 4 runs (35 atoms, 25 k-points): from 17 s (bands at 4 k-points) to 47 s (bands at 39 k-points) on 16 vCPUs (AMD EPYC), summing to 1.9 min.", "Gaussian-process model of a hybrid's correction to the bands, 3 runs: 1 to 2 s each on 4 vCPUs (AMD EPYC), summing to 4 s.", "HSE06+SOC single point with band energies, 3 runs (35 atoms, 2×2×2 k-mesh, light settings): from 44 s (bands at 1 k-point) to 2.6 min (bands at 9 k-points) on 32 vCPUs (AMD EPYC), summing to 5.9 min.", "BoltzTraP2, band interpolation and Boltzmann transport (35 atoms, 29 bands, 21 irreducible k-points): 5 s on 4 vCPUs (AMD EPYC).", "BoltzTraP2, band interpolation and search for valleys (35 atoms, 29 bands, 21 irreducible k-points): 2 s on 4 vCPUs (AMD EPYC).", "Together these used 3.6 vCPU-hours."]}}